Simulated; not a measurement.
{"formula": "Al2(SeO3)3·6H2O", "space_group": "P-62c", "property": "Bader charges", "method": {"name": "r²SCAN+rVV10, with Bader's analysis of the density", "program": "our DFT code", "known_error": "In our tests on over 100 crystals, our DFT code's and VASP's mean charges of an element differed by 0.01 e in the median, and by about 0.3 e at most, in perchlorates, where our DFT code's match a calculation with all the electrons."}, "notes": ["Sites are numbered by element in the order of the structure's list, and are given only where an element's atoms differ by 0.05 e or more.", "A Bader charge is not an oxidation state: in a salt it's usually smaller, and in an alloy it also counts how the atoms share the space.", "Our own script averages the atoms' charges, and gives any maximum of the density on a bond between two like atoms of a non-metal or metalloid to those atoms.", "The remaining notes are on the crystal's structure and ground state.", "In a crystal of molecules, the gap in r²SCAN+rVV10 was typically 35 to 45% narrower than by G₀W₀ in our tests."], "caution": "The crystal's structure or ground state is in some doubt; see the notes after the results.", "structure": {"cell": {"a": 8.688, "c": 10.618}, "sites": [["Al", "4f", "1/3", "2/3", 0.0299], ["H", "12i", 0.0541, 0.4801, 0.5987], ["H", "12i", 0.1947, 0.4166, 0.6381], ["Se", "6h", 0.1274, 0.7493, 0.25], ["O", "6h", 0.3129, 0.2251, 0.25], ["O", "12i", 0.133, 0.6228, 0.1266], ["O", "12i", 0.164, 0.4808, 0.5737]], "relaxed_in": "r²SCAN+rVV10", "starting_structure": "a calculated one from the Materials Project"}, "values": {"mean_charges_e": {"Al": 2.61, "H": 0.66, "Se": 2.11, "O": -1.3}, "charges_of_unlike_sites_e": {"O1": -1.17, "O2": -1.29, "O3": -1.37}, "mean_basin_volumes_Å3": {"Al": 3.2, "H": 1.4, "Se": 16.9, "O": 15.7}}, "ground_state": {"method": "r²SCAN+rVV10", "program": "our DFT code", "energy_above_hull_meV_per_atom": 2, "magnetic_order": "none"}, "notes_on_the_results": {"notes": ["The basins leave out 11% of the cell, where the density is under 0.001 electrons per bohr³.", "The remaining notes are on the crystal's structure and ground state.", "Learned potentials relaxed some other structures of this formula and put them higher, and DFT didn't calculate them, so one may still be lower."]}, "run_times": {"this_property": ["Our DFT code, r²SCAN+rVV10 single point with Bader charges (64 atoms, 100 k-points): 49 s on 16 vCPUs (Intel Xeon)."]}}